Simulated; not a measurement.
{"material": "amorphous SiO₂/largely crystalline HfO₂ with an oxide layer of 75% Sr and 25% Nd", "family": "dipole layers between amorphous silica and largely crystalline hafnia", "design": {"dopant": "Nd", "codopant": "Sr", "share": 75}, "added_cations_1e14_per_cm2": {"Nd": 1.81, "Sr": 5.44}, "method": "Learned potentials made this structure. NEP89 quenched the two films, and PET-MAD relaxed them, and then, with every mass set to 25 u, melted the middle of the stack at 5000 K, held it at 3200 K for 4.5 ps, cooled it to 1400 K in 9 ps and then to 100 K, and relaxed it. r²SCAN in our DFT code at 500 eV (PAW, Γ point, dipole correction) then relaxed it for up to 12 steps, towards 0.12 eV/Å. Atoms tagged 0 stayed where the potentials put them, and those tagged 2 moved as one body. The undoped stacks' and crystalline oxides' values were calculated beforehand in our DFT code, with the same PAW files. A threshold shift is the vacuum step of a blank, which is the same stack with a layer of HfO₂, less this stack's. The learned potential is poor for open 4f shells, so it melted La in place of Nd, and only the DFT relaxation tells the two apart. There Nd is trivalent, with its 4f electrons held in the core, so their levels are left out of the gap.", "check_against_measurements": "This method missed its check: for six elements, differences between mean shifts were 0.32 V off, where 0.25 was allowed and predicting no change gives 0.44. That supports a large change's direction, and not its size. The other quantities are unchecked. No measured shift was compared for Nd. Measured with Sr alone, in other stacks: the most negative of five caps of unknown dose (Kirsch et al., Applied Physics Letters, 2008), whose shifts were 0.25 to 0.6 V in size (Sivasubramani et al., VLSI Symposium 2007).", "limits": "There is no silicon channel, gate metal or fixed charge, and the layer was put at the interface by hand. The potentials have no explicit long-range electrostatics. PET-MAD's energies favour large dipoles more than r²SCAN's do, so it probably exaggerates differences between layers. The slab's free faces can set its gap. The melt's height is fixed by an assumed volume for each oxide, which the added thickness mostly repeats.", "note": "This is one small glass. Its step scatters from glass to glass by 0.6 to 1.2 V, depending on the layer, so only the mean of many is a prediction. A state's shares are as our DFT code divides it among the atoms, and another division would give other shares.", "caution": "Some of these results are doubtful; see the notes after them.", "zero_of_the_shifts": "The blank only adds HfO₂ to HfO₂, which should shift nothing, yet its vacuum step lies 0.26 ± 0.05 V from that of the stack with no layer, for an unknown cause. So the zero of these shifts is unsure by about that much, and those from the blank were mostly more negative than the measured ones.", "threshold_shift_of_all_cells_V": {"mean": -0.955, "standard_error": 0.083, "cells": 128, "mean_from_the_stack_with_no_layer": -0.69}, "r2SCAN": {"vacuum_step_hafnia_less_silica_eV": 0.12, "slab_gap_eV": 3.721, "highest_filled_state_shares": {"O": 0.93, "Si": 0.0, "Hf": 0.06, "Sr": 0.01, "Nd": 0.0}, "lowest_empty_state_shares": {"O": 0.7, "Si": 0.19, "Hf": 0.01, "Sr": 0.08, "Nd": 0.02}, "threshold_shift_V": -2.044, "largest_force_left_eV_per_angstrom": 0.116, "dopants": {"Nd": {"effective_coordination_number": 5.16, "oxygen_bond_angstrom": 2.396, "share_of_its_oxygens_on_Si": 0.5, "share_of_its_oxygens_on_Hf": 0.58}, "Sr": {"effective_coordination_number": 5.37, "oxygen_bond_angstrom": 2.532, "share_of_its_oxygens_on_Si": 0.54, "share_of_its_oxygens_on_Hf": 0.5}}, "Si_O_Si_bridges": 41, "oxygens_on_one_Si": 14, "O_O_bonds": 0}, "structure_from_the_learned_potentials": {"cell_angstrom": [10.5, 10.5, 29.0], "elements": "O O O O O Si O Si O O O O Si O Si O Si O Si O O O O Si O Si Si Si O Si O O O Si O Si Si O Si Si O O Si O O Si O Si O O O O O O O Si Si O O O O Si O O O O O O Si O O Si O O O O Hf O Hf Hf Hf Hf O O O O O O O Hf O O O O O O Hf O Hf Hf O O O O O O Hf O O O O Hf O Hf O O O Hf O Hf O O O O Hf O O O O O Hf Hf Hf O O Hf Hf O O Hf O Hf Hf Hf O O Sr O Sr O Sr O Sr Nd O Sr Sr Nd O O O", "tags": "11101000101010011001111111101001000111111101001000110011101000000100001011211122222121222121112122121111212211212121222222112212221211111211211211111111111111111", "positions_angstrom": [[2.903, 2.092, 10.605], [2.712, 7.908, 10.004], [6.858, 4.552, 11.074], [7.817, 4.798, 7.942], [9.499, 3.578, 12.104], [1.522, 1.25, 6.191], [5.402, 3.393, 7.685], [4.64, 0.647, 6.322], [4.763, 0.212, 10.495], [2.52, 8.545, 5.371], [4.416, 4.487, 9.78], [1.077, 5.396, 6.672], [5.7, 0.919, 9.358], [9.558, 6.74, 7.903], [8.636, 4.002, 6.785], [9.437, 0.806, 8.861], [2.712, 8.498, 11.6], [3.071, 0.876, 6.077], [10.462, 2.067, 8.544], [2.349, 10.084, 11.531], [1.546, 7.822, 12.499], [7.564, 6.655, 9.814], [1.25, 2.868, 14.207], [9.868, 5.082, 11.55], [8.515, 1.437, 11.156], [1.291, 6.469, 13.456], [3.105, 0.561, 10.462], [1.106, 8.886, 6.088], [8.75, 6.06, 12.168], [4.436, 5.568, 5.69], [0.708, 10.421, 5.628], [0.235, 2.652, 10.026], [4.964, 9.688, 5.688], [10.241, 6.297, 6.483], [1.336, 2.779, 5.585], [8.095, 4.193, 16.432], [5.512, 3.653, 10.733], [7.03, 10.482, 9.411], [0.481, 1.507, 13.99], [8.547, 0.146, 10.055], [4.142, 8.274, 12.175], [9.67, 5.141, 9.936], [2.011, 4.146, 6.218], [8.927, 9.354, 10.849], [1.316, 8.785, 7.715], [4.153, 4.334, 8.169], [0.38, 1.299, 12.321], [5.995, 3.208, 6.16], [0.04, 7.7, 5.705], [4.352, 5.691, 7.31], [0.807, 5.445, 12.148], [0.14, 6.962, 14.446], [7.597, 3.036, 6.055], [9.241, 5.176, 5.816], [2.784, 10.32, 9.042], [9.945, 2.19, 11.374], [7.311, 6.101, 11.4], [9.753, 3.099, 7.526], [6.351, 7.038, 12.172], [5.626, 4.54, 5.296], [3.855, 8.33, 7.61], [4.02, 8.399, 5.98], [4.667, 7.1, 5.244], [5.421, 1.825, 5.556], [1.115, 1.322, 7.736], [6.074, 2.387, 9.882], [2.792, 3.655, 7.571], [5.012, 0.698, 7.906], [2.661, 8.774, 8.632], [3.067, 4.83, 5.176], [5.062, 3.249, 12.213], [8.626, 5.834, 8.871], [9.374, 1.566, 14.366], [7.766, 0.198, 17.832], [2.211, 2.054, 23.823], [4.18, 10.334, 15.267], [3.87, 9.62, 19.717], [4.118, 2.686, 18.888], [7.46, 8.452, 23.396], [2.209, 5.865, 22.301], [0.46, 8.453, 23.399], [0.46, 3.201, 23.398], [7.46, 6.979, 22.008], [9.135, 5.833, 20.217], [0.459, 9.703, 21.814], [2.088, 8.476, 19.706], [0.461, 1.73, 22.008], [5.711, 7.307, 23.822], [0.461, 4.453, 21.816], [5.762, 6.665, 17.904], [9.208, 9.746, 23.769], [7.169, 4.067, 15.11], [9.557, 3.647, 19.174], [8.834, 9.249, 15.325], [9.209, 2.054, 23.822], [5.733, 10.414, 20.019], [3.961, 8.452, 23.399], [7.459, 1.729, 22.008], [8.364, 0.561, 15.835], [5.709, 5.865, 22.3], [9.393, 8.594, 19.076], [2.249, 0.525, 20.192], [8.465, 2.59, 16.834], [5.679, 5.355, 19.966], [2.21, 7.305, 23.824], [9.125, 0.41, 20.213], [5.709, 0.616, 22.298], [9.21, 7.305, 23.824], [3.815, 5.635, 17.839], [2.28, 5.748, 20.233], [3.958, 4.451, 21.817], [2.449, 7.46, 17.924], [7.459, 9.702, 21.812], [3.789, 4.516, 19.528], [3.958, 9.702, 21.815], [1.752, 3.725, 18.792], [2.207, 9.747, 23.772], [2.209, 0.616, 22.299], [0.46, 6.98, 22.009], [9.21, 0.617, 22.297], [5.71, 2.056, 23.823], [5.709, 4.497, 23.774], [7.191, 2.622, 19.449], [6.985, 7.732, 19.017], [7.46, 3.201, 23.399], [3.96, 1.729, 22.009], [0.809, 6.213, 17.932], [3.96, 6.978, 22.012], [7.458, 4.452, 21.815], [2.207, 4.496, 23.775], [7.582, 9.48, 19.602], [9.21, 5.866, 22.299], [7.593, 4.503, 19.697], [0.966, 9.01, 17.47], [6.337, 7.27, 16.224], [2.476, 10.185, 16.056], [2.277, 1.807, 18.501], [9.209, 4.495, 23.772], [3.431, 0.022, 17.983], [0.471, 9.708, 19.406], [5.71, 9.747, 23.772], [0.443, 5.094, 19.584], [8.885, 1.835, 18.75], [3.96, 3.201, 23.4], [1.056, 0.111, 14.575], [6.751, 1.077, 14.96], [9.909, 9.033, 13.1], [0.306, 1.028, 18.357], [5.708, 8.388, 10.37], [2.918, 8.104, 16.126], [1.406, 4.346, 16.085], [4.367, 8.018, 18.629], [4.837, 8.04, 14.508], [7.167, 2.718, 13.406], [2.518, 5.663, 14.055], [2.665, 3.638, 12.439], [5.264, 1.359, 17.012], [9.477, 7.493, 16.726], [9.428, 5.061, 16.29], [2.396, 1.814, 16.555], [7.192, 4.901, 17.684]]}, "structure_after_r2SCAN": {"cell_angstrom": [10.5, 10.5, 29.0], "elements": "O O O O O Si O Si O O O O Si O Si O Si O Si O O O O Si O Si Si Si O Si O O O Si O Si Si O Si Si O O Si O O Si O Si O O O O O O O Si Si O O O O Si O O O O O O Si O O Si O O O O Hf O Hf Hf Hf Hf O O O O O O O Hf O O O O O O Hf O Hf Hf O O O O O O Hf O O O O Hf O Hf O O O Hf O Hf O O O O Hf O O O O O Hf Hf Hf O O Hf Hf O O Hf O Hf Hf Hf O O Sr O Sr O Sr O Sr Nd O Sr Sr Nd O O O", "tags": "11101000101010011001111111101001000111111101001000110011101000000100001011211122222121222121112122121111212211212121222222112212221211111211211211111111111111111", "positions_angstrom": [[2.88, 2.048, 10.577], [2.645, 7.87, 9.97], [6.836, 4.598, 11.093], [7.817, 4.798, 7.942], [9.472, 3.526, 12.067], [1.522, 1.25, 6.191], [5.402, 3.393, 7.685], [4.64, 0.647, 6.322], [4.812, 0.25, 10.498], [2.52, 8.545, 5.371], [4.413, 4.476, 9.778], [1.077, 5.396, 6.672], [5.703, 0.965, 9.333], [9.558, 6.74, 7.903], [8.636, 4.002, 6.785], [9.488, 0.767, 8.86], [2.783, 8.406, 11.567], [3.071, 0.876, 6.077], [10.462, 2.067, 8.544], [2.456, 10.006, 11.556], [1.645, 7.706, 12.484], [7.585, 6.653, 9.83], [1.183, 2.677, 13.969], [9.904, 5.01, 11.505], [8.457, 1.454, 11.068], [1.337, 6.342, 13.4], [3.136, 0.523, 10.484], [1.106, 8.886, 6.088], [8.837, 6.037, 12.128], [4.436, 5.568, 5.69], [0.708, 10.421, 5.628], [0.224, 2.685, 9.998], [4.964, 9.688, 5.688], [10.241, 6.297, 6.483], [1.336, 2.779, 5.585], [7.95, 3.972, 16.178], [5.535, 3.665, 10.717], [7.038, 10.553, 9.283], [0.441, 1.298, 13.775], [8.509, 0.154, 10.001], [4.236, 8.141, 12.068], [9.671, 5.102, 9.895], [2.011, 4.146, 6.218], [8.72, 9.319, 10.796], [1.316, 8.785, 7.715], [4.153, 4.334, 8.169], [0.322, 1.123, 12.106], [5.995, 3.208, 6.16], [0.04, 7.7, 5.705], [4.352, 5.691, 7.31], [0.862, 5.354, 12.047], [0.129, 6.796, 14.333], [7.597, 3.036, 6.055], [9.241, 5.176, 5.816], [2.808, 10.306, 9.055], [9.915, 2.157, 11.307], [7.369, 6.108, 11.436], [9.753, 3.099, 7.526], [6.537, 7.118, 12.261], [5.626, 4.54, 5.296], [3.855, 8.33, 7.61], [4.02, 8.399, 5.98], [4.667, 7.1, 5.244], [5.421, 1.825, 5.556], [1.115, 1.322, 7.736], [6.118, 2.428, 9.837], [2.792, 3.655, 7.571], [5.012, 0.698, 7.906], [2.661, 8.774, 8.632], [3.067, 4.83, 5.176], [5.099, 3.155, 12.158], [8.626, 5.834, 8.871], [9.333, 1.359, 14.148], [7.615, -0.038, 17.527], [2.066, 1.782, 23.506], [4.182, 10.247, 15.013], [3.716, 9.385, 19.406], [3.964, 2.462, 18.603], [7.316, 8.179, 23.079], [2.064, 5.593, 21.984], [0.315, 8.18, 23.081], [0.316, 2.929, 23.081], [7.316, 6.706, 21.691], [8.987, 5.582, 19.888], [0.315, 9.431, 21.496], [1.961, 8.222, 19.336], [0.316, 1.458, 21.691], [5.566, 7.034, 23.505], [0.316, 4.181, 21.498], [5.684, 6.464, 17.736], [9.063, 9.473, 23.452], [7.04, 3.887, 14.848], [9.421, 3.374, 18.92], [8.744, 9.017, 15.03], [9.064, 1.782, 23.505], [5.588, 10.198, 19.67], [3.816, 8.179, 23.082], [7.314, 1.457, 21.691], [8.3, 0.306, 15.579], [5.565, 5.593, 21.983], [9.21, 8.358, 18.618], [2.086, 0.258, 19.861], [8.307, 2.368, 16.558], [5.538, 5.093, 19.654], [2.065, 7.033, 23.507], [8.997, 0.115, 19.891], [5.564, 0.344, 21.98], [9.065, 7.032, 23.506], [3.723, 5.431, 17.551], [2.128, 5.496, 19.925], [3.813, 4.179, 21.5], [2.347, 7.245, 17.542], [7.315, 9.43, 21.495], [3.639, 4.292, 19.222], [3.813, 9.429, 21.498], [1.598, 3.496, 18.462], [2.063, 9.474, 23.455], [2.064, 0.344, 21.982], [0.316, 6.707, 21.692], [9.065, 0.344, 21.98], [5.565, 1.783, 23.506], [5.564, 4.225, 23.457], [7.036, 2.338, 19.11], [6.763, 7.454, 19.019], [7.315, 2.929, 23.081], [3.815, 1.457, 21.692], [0.682, 6.005, 17.617], [3.815, 6.706, 21.695], [7.313, 4.18, 21.498], [2.062, 4.224, 23.458], [7.425, 9.231, 19.326], [9.066, 5.593, 21.982], [7.457, 4.211, 19.414], [0.887, 8.782, 17.11], [6.583, 7.147, 16.191], [2.474, 10.0, 15.756], [2.13, 1.576, 18.198], [9.065, 4.222, 23.454], [3.346, -0.152, 17.681], [0.321, 9.431, 19.027], [5.566, 9.475, 23.454], [0.3, 4.873, 19.267], [8.769, 1.582, 18.462], [3.815, 2.928, 23.082], [1.017, -0.113, 14.296], [6.712, 0.79, 14.658], [9.888, 8.807, 12.947], [0.155, 0.766, 18.025], [5.962, 8.518, 10.474], [2.945, 7.947, 15.787], [1.264, 4.105, 15.892], [4.253, 7.839, 18.264], [5.084, 8.041, 14.41], [7.13, 2.466, 13.239], [2.499, 5.465, 14.015], [2.724, 3.561, 12.421], [5.327, 1.154, 16.991], [9.307, 7.216, 16.425], [9.287, 4.829, 16.046], [2.187, 1.601, 16.266], [7.039, 4.645, 17.423]]}, "notes_on_the_results": {"known_limit": "Where our DFT code holds a lanthanide's 4f shell in the core, it uses pslibrary's PAW files with an added f projector. That projector was set by agreement with VASP, so a repeat in VASP isn't wholly independent. "}, "run_times": ["melt and quench of 2 cells with the learned potential PET-MAD, 64 runs (161 atoms): 1,930 to 5,712 s each on 4 vCPUs (AMD EPYC, Intel Xeon).", "r²SCAN relaxation in our DFT code, 128 runs (161 atoms): 146 to 1,354 s each on 16 vCPUs (AMD EPYC, Intel Xeon).", "HSE06 single point in our DFT code, 4 runs (161 atoms): 535 to 1,103 s each on 16 vCPUs (AMD EPYC, Intel Xeon)."]}